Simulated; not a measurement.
{"series": "Bi on Si's site in different crystals", "what_changes": "the host, in order of its band gap", "about": "These values are gathered from the members' own records, and the series may have further members that aren't given here. A pair of members is compared in the methods that have both. The methods disagree on it if two put it in opposite orders, each by more than any stated margin, and it's otherwise too close to tell if one is within that margin. Signs are counted likewise. A percentage is null where the mean size is within the margin. Agreement between methods doesn't show that they're right.", "quantities": [{"quantity": "the donor level, at which it stops being positive, in eV below the conduction-band bottom", "methods_and_checks": ["Each member is one guest atom in a supercell at one k-point, corrected for the cell's size, and usually by a larger cell in r²SCAN, which in narrow gaps has four. With VASP its structures were searched for in PBEsol and relaxed in r²SCAN, with rVV10 where that is named. The hybrids HSE06 and DD-RSH-CAM, in our DFT code, start mainly from those and from each other's, and r²SCAN's levels are set against HSE06's band edges, so the three aren't independent. Spin–orbit coupling is left out. Where an element has several sites, members may be on different ones. A value that isn't settled is left out, and the members' own records have further doubts. On 104 measured levels r²SCAN was 14% of the gap off on average, which passed our mark. It missed on 3d metals on a site and in Ge. On 105 measured levels HSE06 was 13% of the gap off on average, which passed our mark. It missed on 3d metals on a site, on interstitials and in Ge. On 98 measured levels DD-RSH-CAM was 16% of the gap off on average, which passed our mark. It missed on 3d metals on a site, on interstitials, in Ge, on single acceptors, on interstitial hydrogen and on 3d metals. The tests of the method as it's run here weren't blind: the calculation, and our rules for which values count, were refined after results on those cases had been seen, though nothing was fitted to them. In earlier blind tests against measurement, all three passed our mark on hydrogen and missed it on single donors, and r²SCAN passed it on 3d metals and missed it on single acceptors. A level in the gap is never negative, so the tally of signs says nothing here."], "members": [{"member": "MoSi2 (P6_222)", "note": "A hydrogen-like model gives it in r²SCAN and DD-RSH-CAM. A spread carrier makes it less sure in HSE06.", "r²SCAN": 0.0, "HSE06": 0.03, "DD-RSH-CAM": 0.0}, {"member": "GeSi3 (P-4m2)", "note": "A hydrogen-like model gives it in r²SCAN. A spread carrier makes it less sure in HSE06 and DD-RSH-CAM.", "r²SCAN": 0.03, "HSE06": 0.09, "DD-RSH-CAM": 0.14}, {"member": "GeSi (F-43m)", "note": "A hydrogen-like model gives it in each method.", "r²SCAN": 0.02, "HSE06": 0.02, "DD-RSH-CAM": 0.02}, {"member": "Si (Fd-3m)", "note": "A hydrogen-like model gives it in r²SCAN and HSE06. A spread carrier makes it less sure in DD-RSH-CAM.", "r²SCAN": 0.03, "HSE06": 0.03, "DD-RSH-CAM": 0.06}, {"member": "SiC (F-43m)", "note": "A hydrogen-like model gives it in each method.", "r²SCAN": 0.04, "HSE06": 0.04, "DD-RSH-CAM": 0.04}, {"member": "Si2CN4 (Aea2)", "note": "It isn't settled in r²SCAN.", "HSE06": 4.99, "DD-RSH-CAM": 5.74}, {"member": "Si3N4 (P6_3/m)", "note": "It is (+1/−1) in HSE06 and DD-RSH-CAM.", "r²SCAN": 3.9, "HSE06": 3.78, "DD-RSH-CAM": 4.1}, {"member": "ZrSiO4 (I4_1/amd)", "r²SCAN": 4.17, "HSE06": 3.86, "DD-RSH-CAM": 4.31}, {"member": "Si3N4 (P31c)", "note": "It is (+1/−1) in HSE06 and DD-RSH-CAM. It isn't settled in r²SCAN.", "HSE06": 3.98, "DD-RSH-CAM": 4.32}, {"member": "Si2ON2 (Cmc2_1)", "note": "It isn't settled in r²SCAN.", "HSE06": 4.66, "DD-RSH-CAM": 5.11}, {"member": "HfSiO4 (I4_1/amd)", "note": "It isn't settled in r²SCAN.", "HSE06": 4.6, "DD-RSH-CAM": 5.09}, {"member": "SiO2 (P3_221)", "note": "It isn't settled in r²SCAN.", "HSE06": 5.59, "DD-RSH-CAM": 6.55}], "agreement": {"margin": 0.05, "all methods": {"on_each_member's_sign": {"agree": 7, "disagree": 0, "too_close_to_tell": 5}, "on_each_pair's_order": {"agree": 54, "disagree": 0, "too_close_to_tell": 12}}, "DD-RSH-CAM against HSE06": {"on_each_member's_sign": {"agree": 8, "disagree": 0, "too_close_to_tell": 4}, "on_each_pair's_order": {"agree": 57, "disagree": 0, "too_close_to_tell": 9}, "mean_difference": 0.318, "mean_absolute_difference_as_percent_of_the_mean_size": 12.2, "mean_absolute_difference_in_changes_between_members_as_percent_of_their_mean_size": 14.1}, "r²SCAN against HSE06": {"on_each_member's_sign": {"agree": 2, "disagree": 0, "too_close_to_tell": 5}, "on_each_pair's_order": {"agree": 11, "disagree": 0, "too_close_to_tell": 10}, "mean_difference": 0.0486, "mean_absolute_difference_as_percent_of_the_mean_size": 6.6, "mean_absolute_difference_in_changes_between_members_as_percent_of_their_mean_size": 7.4}}}, {"quantity": "the acceptor level, at which it turns negative, in eV above the valence-band top", "methods_and_checks": ["Each member is one guest atom in a supercell at one k-point, corrected for the cell's size, and usually by a larger cell in r²SCAN, which in narrow gaps has four. With VASP its structures were searched for in PBEsol and relaxed in r²SCAN, with rVV10 where that is named. The hybrids HSE06 and DD-RSH-CAM, in our DFT code, start mainly from those and from each other's, and r²SCAN's levels are set against HSE06's band edges, so the three aren't independent. Spin–orbit coupling is left out. Where an element has several sites, members may be on different ones. A value that isn't settled is left out, and the members' own records have further doubts. On 104 measured levels r²SCAN was 14% of the gap off on average, which passed our mark. It missed on 3d metals on a site and in Ge. On 105 measured levels HSE06 was 13% of the gap off on average, which passed our mark. It missed on 3d metals on a site, on interstitials and in Ge. On 98 measured levels DD-RSH-CAM was 16% of the gap off on average, which passed our mark. It missed on 3d metals on a site, on interstitials, in Ge, on single acceptors, on interstitial hydrogen and on 3d metals. The tests of the method as it's run here weren't blind: the calculation, and our rules for which values count, were refined after results on those cases had been seen, though nothing was fitted to them. In earlier blind tests against measurement, all three passed our mark on hydrogen and missed it on single donors, and r²SCAN passed it on 3d metals and missed it on single acceptors. A level in the gap is never negative, so the tally of signs says nothing here."], "members": [{"member": "MoSi2 (P6_222)", "note": "None is counted, though there may be one, in each method."}, {"member": "GeSi3 (P-4m2)", "note": "None is counted, though there may be one, in each method."}, {"member": "GeSi (F-43m)", "note": "None was found in each method."}, {"member": "Si (Fd-3m)", "note": "None is counted, though there may be one, in each method."}, {"member": "SiC (F-43m)", "note": "None is counted, though there may be one, in each method."}, {"member": "SiC (P6_3mc)", "note": "None is counted, though there may be one, in each method."}, {"member": "Si2CN4 (Aea2)", "note": "It rests on a trapped carrier's orbital in r²SCAN.", "r²SCAN": 2.03, "HSE06": 1.36, "DD-RSH-CAM": 2.47}, {"member": "Si3N4 (P6_3/m)", "note": "It is (+1/−1) in HSE06 and DD-RSH-CAM.", "r²SCAN": 1.92, "HSE06": 1.99, "DD-RSH-CAM": 2.77}, {"member": "ZrSiO4 (I4_1/amd)", "r²SCAN": 2.82, "HSE06": 2.87, "DD-RSH-CAM": 3.99}, {"member": "Si3N4 (P31c)", "note": "It is (+1/−1) in HSE06 and DD-RSH-CAM. It rests on a trapped carrier's orbital in r²SCAN.", "r²SCAN": 2.53, "HSE06": 2.15, "DD-RSH-CAM": 2.94}, {"member": "Si2ON2 (Cmc2_1)", "note": "It rests on a trapped carrier's orbital in r²SCAN.", "r²SCAN": 2.77, "HSE06": 2.48, "DD-RSH-CAM": 3.57}, {"member": "HfSiO4 (I4_1/amd)", "note": "It rests on a trapped carrier's orbital in r²SCAN.", "r²SCAN": 3.01, "HSE06": 3.07, "DD-RSH-CAM": 4.25}, {"member": "SiO2 (P3_221)", "note": "It rests on a trapped carrier's orbital in r²SCAN.", "r²SCAN": 3.63, "HSE06": 3.21, "DD-RSH-CAM": 5.13}], "agreement": {"margin": 0.05, "all methods": {"on_each_member's_sign": {"agree": 7, "disagree": 0}, "on_each_pair's_order": {"agree": 19, "disagree": 1, "too_close_to_tell": 1}}, "HSE06 against r²SCAN": {"on_each_member's_sign": {"agree": 7, "disagree": 0}, "on_each_pair's_order": {"agree": 19, "disagree": 1, "too_close_to_tell": 1}, "mean_difference": -0.226, "mean_absolute_difference_as_percent_of_the_mean_size": 10.4, "mean_absolute_difference_in_changes_between_members_as_percent_of_their_mean_size": 48.9}, "DD-RSH-CAM against r²SCAN": {"on_each_member's_sign": {"agree": 7, "disagree": 0}, "on_each_pair's_order": {"agree": 19, "disagree": 1, "too_close_to_tell": 1}, "mean_difference": 0.916, "mean_absolute_difference_as_percent_of_the_mean_size": 34.3, "mean_absolute_difference_in_changes_between_members_as_percent_of_their_mean_size": 71.0}}}, {"quantity": "formation energy from the elements at 0 K, with the Fermi level in mid-gap, in eV", "methods_and_checks": ["The guest comes from its element at 0 K, and any atom that it replaces returns to its own, so no compound limits their chemical potentials. The Fermi level is in the middle of HSE06's gap, and each method has its own lowest charge there. The elements have r²SCAN's structures and magnetic orders in each method, but for weak moments and moves worth under 0.05 eV, and any change that r²SCAN found in a larger supercell is added in each. Unless it's noted otherwise, the r²SCAN and rev-vdW-DF2 values are VASP's, shifted by our DFT code's difference from it on single points in r²SCAN. The HSE06 value comes from the same code and supercells as its levels, with no dispersion forces. The rev-vdW-DF2 value comes from single points in VASP on r²SCAN's structures and spins, at each charge within 0.5 eV of the lowest in r²SCAN. HSE06's and rev-vdW-DF2's formation energies haven't been checked against measurements."], "members": [{"member": "MoSi2 (P6_222)", "r²SCAN": 4.82, "HSE06": 4.7, "rev-vdW-DF2": 4.81}, {"member": "GeSi3 (P-4m2)", "r²SCAN": 1.28, "HSE06": 1.24, "rev-vdW-DF2": 1.38}, {"member": "GeSi (F-43m)", "r²SCAN": 1.32, "HSE06": 1.29, "rev-vdW-DF2": 1.42}, {"member": "Si (Fd-3m)", "r²SCAN": 1.43, "HSE06": 1.37, "rev-vdW-DF2": 1.52}, {"member": "SiC (F-43m)", "r²SCAN": 5.03, "HSE06": 4.99, "rev-vdW-DF2": 5.04}, {"member": "SiC (P6_3mc)", "r²SCAN": 5.54, "HSE06": 5.5, "rev-vdW-DF2": 5.55}, {"member": "Si2CN4 (Aea2)", "r²SCAN": 5.02, "HSE06": 5.24, "rev-vdW-DF2": 4.54}, {"member": "Si3N4 (P6_3/m)", "r²SCAN": 7.53, "HSE06": 7.61, "rev-vdW-DF2": 7.04}, {"member": "ZrSiO4 (I4_1/amd)", "r²SCAN": 9.53, "HSE06": 9.61, "rev-vdW-DF2": 8.97}, {"member": "Si3N4 (P31c)", "r²SCAN": 7.25, "HSE06": 7.36, "rev-vdW-DF2": 6.73}, {"member": "Si2ON2 (Cmc2_1)", "r²SCAN": 7.44, "HSE06": 7.56, "rev-vdW-DF2": 6.85}, {"member": "HfSiO4 (I4_1/amd)", "r²SCAN": 9.47, "HSE06": 9.65, "rev-vdW-DF2": 9.03}, {"member": "SiO2 (P3_221)", "r²SCAN": 7.65, "HSE06": 7.9, "rev-vdW-DF2": 6.93}], "agreement": {"margin": 0.1, "all methods": {"on_each_member's_sign": {"agree": 13, "disagree": 0}, "on_each_pair's_order": {"agree": 70, "disagree": 3, "too_close_to_tell": 5}}, "HSE06 against r²SCAN": {"on_each_member's_sign": {"agree": 13, "disagree": 0}, "on_each_pair's_order": {"agree": 73, "disagree": 0, "too_close_to_tell": 5}, "mean_difference": 0.0546, "mean_absolute_difference_as_percent_of_the_mean_size": 1.9, "mean_absolute_difference_in_changes_between_members_as_percent_of_their_mean_size": 4.1}, "rev-vdW-DF2 against r²SCAN": {"on_each_member's_sign": {"agree": 13, "disagree": 0}, "on_each_pair's_order": {"agree": 70, "disagree": 2, "too_close_to_tell": 6}, "mean_difference": -0.269, "mean_absolute_difference_as_percent_of_the_mean_size": 5.6, "mean_absolute_difference_in_changes_between_members_as_percent_of_their_mean_size": 10.8}}}]}